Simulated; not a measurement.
{"formula": "Hf2ZrIr", "space_group": "Cmcm", "property": "Bader charges", "method": {"name": "r²SCAN, with Bader's analysis of the density", "program": "our DFT code", "known_error": "In our tests on over 100 crystals, our DFT code's and VASP's mean charges of an element differed by 0.01 e in the median, and by about 0.3 e at most, in perchlorates, where our DFT code's match a calculation with all the electrons."}, "notes": ["A Bader charge is not an oxidation state: in a salt it's usually smaller, and in an alloy it also counts how the atoms share the space.", "Our own script averages the atoms' charges, and gives any maximum of the density on a bond between two like atoms of a non-metal or metalloid to those atoms.", "Electrons between the atoms, as in an electride, count as an atom's unless the density has a maximum there.", "The values leave out spin–orbit coupling."], "values": {"mean_charges_e": {"Hf": 0.85, "Zr": 0.98, "Ir": -2.68}, "mean_basin_volumes_Å3": {"Hf": 18.6, "Zr": 18.2, "Ir": 27.8}}, "structure": {"cell": {"a": 3.445, "b": 11.319, "c": 8.524}, "sites": [["Hf", "8f", 0, 0.1352, 0.0538], ["Zr", "4c", 0, 0.4397, 0.25], ["Ir", "4c", 0, 0.7339, 0.25]], "relaxed_in": "r²SCAN", "starting_structure": "a calculated one from the Alexandria database"}, "ground_state": {"method": "r²SCAN", "program": "our DFT code", "energy_above_hull_meV_per_atom": 80, "magnetic_order": "none"}, "run_times": {"this_property": ["Our DFT code, r²SCAN single point with Bader charges (8 atoms, 576 k-points): 89 s on 4 vCPUs (Intel Xeon)."]}}